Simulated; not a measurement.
{"formula": "Cs7Ni4F15", "space_group": "P2_1/c", "property": "dielectric response", "method": {"name": "r²SCAN+U (U = 2.4 eV on Ni) finite displacements for the vibrations and the Born charges, by forces and Berry phases, and HSE06 perturbation theory for the electronic permittivity, at 0 K, in its magnetic order", "program": "dft", "known_error": "In our tests of this method on magnetic insulators in which HSE06 gave a value, most of them with a U, the electronic permittivity was typically 5% from the measured one (12 crystals, whose mean errors reached 10%), and the static one typically 7% (15, many measured at room temperature, whose mean errors reached 21%)."}, "notes": ["Perturbation theory here doesn't take r²SCAN with spin, so the electronic permittivity is HSE06's, on the same structure.", "The indices and the reflectance, at normal incidence, hold well below the gap and above the vibrations, and the polarisability is by Clausius and Mossotti's relation. A single permittivity is a mean over directions, and the single index and the reflectance follow from the mean electronic permittivity. The principal indices are listed lowest first, and the birefringence is their spread.", "Tensors have x along a and y in the plane of a and b, and a Born tensor is that of the atom at its site's listed position, with a row for each direction of the field. An element's sites are numbered in the structure's order.", "The listed frequencies are harmonic, at Γ and transverse, with each degenerate set given once. Stability away from Γ wasn't calculated.", "The remaining notes are on the crystal's structure and ground state.", "In our tests on five chlorides and bromides, the gap in r²SCAN with a U was up to 1.5 eV too narrow. We have tested no fluoride, whose gap may be several eV too narrow.", "r²SCAN+U can choose the wrong magnetic order, or give one to a crystal that really has none."], "values": {"static_permittivity": 6.53, "electronic_permittivity": 2.33, "ionic_permittivity": 4.2, "refractive_index": 1.53, "principal_refractive_indices": [1.523, 1.524, 1.533], "birefringence": 0.009, "reflectance_below_the_gap": 0.043, "electronic_polarisability_Å3_per_formula_unit": 36.0, "static_permittivity_tensor": [[6.2, 0, -0.01], [0, 6.49, 0], [-0.01, 0, 6.9]], "electronic_permittivity_tensor": [[2.33, 0, -0.01], [0, 2.32, 0], [-0.01, 0, 2.34]], "born_charges_e": [{"site": "Cs1", "mean": 1.36, "tensor": [[1.2, -0.14, 0.21], [-0.14, 1.51, 0.02], [0.21, 0.03, 1.38]]}, {"site": "Cs2", "mean": 1.36, "tensor": [[1.35, -0.09, -0.09], [-0.09, 1.38, -0.07], [-0.09, -0.06, 1.36]]}, {"site": "Cs3", "mean": 1.36, "tensor": [[1.47, 0.06, 0.14], [0.06, 1.47, -0.01], [0.14, -0.02, 1.14]]}, {"site": "Cs4", "mean": 1.37, "tensor": [[1.47, 0.1, -0.15], [0.09, 1.15, 0.05], [-0.15, 0.06, 1.49]]}, {"site": "Ni1", "mean": 2.07, "tensor": [[2.03, 0.04, -0.15], [0.06, 1.97, -0.01], [-0.15, 0, 2.19]]}, {"site": "Ni2", "mean": 2.03, "tensor": [[1.99, 0, -0.15], [0.01, 1.93, -0.04], [-0.16, -0.04, 2.17]]}, {"site": "F1", "mean": -1.18, "tensor": [[-0.95, 0.26, 0.11], [0.25, -1.54, -0.28], [0.12, -0.27, -1.06]]}, {"site": "F2", "mean": -1.16, "tensor": [[-1.2, -0.11, 0.04], [-0.13, -1.05, -0.06], [0.06, -0.07, -1.23]]}, {"site": "F3", "mean": -1.2, "tensor": [[-1.44, -0.17, 0.06], [-0.17, -1.09, -0.02], [0.04, -0.03, -1.07]]}, {"site": "F4", "mean": -1.18, "tensor": [[-0.97, -0.13, -0.19], [-0.14, -1.06, -0.3], [-0.2, -0.31, -1.52]]}, {"site": "F5", "mean": -1.17, "tensor": [[-1.08, 0, 0.11], [0, -1.25, -0.01], [0.13, 0, -1.17]]}, {"site": "F6", "mean": -1.16, "tensor": [[-1.25, 0.1, 0.03], [0.09, -1.04, 0.07], [0.05, 0.06, -1.2]]}, {"site": "F7", "mean": -1.21, "tensor": [[-1.1, 0.1, 0.15], [0.1, -1.35, -0.16], [0.14, -0.14, -1.17]]}, {"site": "F8", "mean": -1.21, "tensor": [[-1.41, -0.17, 0.04], [-0.17, -1.05, -0.01], [0.02, -0.01, -1.16]]}], "infrared_active_frequencies_cm-1": [42, 45, 46, 49, 52, 52, 57, 58, 60, 62, 63, 67, 69, 72, 72, 74, 76, 76, 81, 88, 90, 95, 98, 100, 105, 105, 108, 110, 114, 116, 127, 135, 137, 155, 156, 157, 159, 178, 179, 187, 188, 190, 193, 193, 195, 201, 203, 206, 207, 210, 222, 228, 233, 249, 252, 255, 258, 260, 266, 272, 277, 281, 282, 299, 300, 312, 318, 319, 333, 362, 373, 379, 383, 386, 393, 400, 412, 423, 436, 451, 469], "permittivity_that_each_adds": [0.0, 0.15, 0.0, 0.02, 0.0, 0.1, 0.0, 0.05, 0.01, 0.08, 0.06, 0.0, 0.0, 0.08, 0.08, 0.0, 0.05, 0.02, 0.01, 0.01, 0.0, 0.32, 0.14, 0.51, 0.45, 0.03, 0.02, 0.21, 0.17, 0.12, 0.0, 0.01, 0.01, 0.08, 0.02, 0.02, 0.03, 0.0, 0.0, 0.01, 0.0, 0.0, 0.0, 0.0, 0.0, 0.02, 0.0, 0.02, 0.01, 0.01, 0.04, 0.02, 0.24, 0.0, 0.01, 0.0, 0.07, 0.0, 0.04, 0.08, 0.0, 0.0, 0.02, 0.04, 0.11, 0.06, 0.11, 0.0, 0.01, 0.01, 0.01, 0.03, 0.04, 0.11, 0.13, 0.01, 0.02, 0.0, 0.02, 0.01, 0.0], "other_optical_frequencies_cm-1": [41, 47, 48, 50, 53, 55, 60, 61, 65, 67, 69, 70, 73, 76, 76, 82, 83, 89, 102, 106, 107, 113, 113, 120, 123, 128, 136, 141, 155, 157, 159, 170, 173, 182, 185, 189, 189, 191, 198, 200, 204, 212, 216, 217, 230, 233, 248, 248, 252, 258, 262, 264, 267, 278, 281, 284, 307, 313, 322, 324, 333, 363, 365, 386, 388, 393, 395, 403, 425, 433, 436, 460], "highest_polar_longitudinal_frequency_cm-1": 469}, "structure": {"cell": {"a": 7.873, "b": 10.876, "c": 11.466, "beta": 92.79}, "sites": [["Cs", "2a", 0, 0, 0], ["Cs", "4e", 0.1625, 0.1542, 0.3036], ["Cs", "4e", 0.3305, 0.0045, 0.6678], ["Cs", "4e", 0.4973, 0.1805, 0.0275], ["Ni", "4e", 0.0768, 0.6623, 0.9296], ["Ni", "4e", 0.2575, 0.6729, 0.7299], ["F", "2c", 0, 0, 0.5], ["F", "4e", 0.0216, 0.6021, 0.7614], ["F", "4e", 0.1478, 0.2357, 0.5554], ["F", "4e", 0.1676, 0.7353, 0.0834], ["F", "4e", 0.1698, 0.691, 0.337], ["F", "4e", 0.3099, 0.5928, 0.8941], ["F", "4e", 0.3308, 0.5272, 0.6439], ["F", "4e", 0.4843, 0.7485, 0.7229]], "relaxed_in": "r²SCAN+U (U = 2.4 eV on Ni)", "starting_structure": "a calculated one from the Materials Project"}, "ground_state": {"method": "r²SCAN+U", "program": "dft", "energy_above_hull_meV_per_atom": 0, "magnetic_order": "antiferromagnetic"}, "notes_on_the_results": {"notes": ["Of the 4.20 that the ions add to the mean permittivity, 0.51 comes from the vibration at 100 cm⁻¹ (kinetic energy 41% Cs, 35% F and 24% Ni) and 0.45 from that at 105 cm⁻¹ (56% F, 28% Cs and 16% Ni). The lowest vibration that adds 0.1 or more is at 45 cm⁻¹ (87% Cs), and adds 0.15. The polar vibrations' mean frequency, weighted by what each adds and taken over inverse squares, is 98 cm⁻¹.", "The lowest optical vibration's kinetic energy is 82% Cs and 11% F, and the highest one's 89% F and 10% Ni.", "The structure's symmetry forbids piezoelectricity.", "For comparison, the crystal was relaxed again and calculated wholly in PBEsol, with a U of 6.2 eV on Ni. Its volume there is 1.5% smaller. Its gap on the k-mesh is then 5.10 eV. That gives a mean electronic permittivity of 2.52 and a static one of 7.61, with the lowest vibration at 38 cm⁻¹. That relaxation, and any run in PBEsol with phonons or Berry phases, count in this record's times, but not in its values."]}, "run_times": {"this_property": ["r²SCAN+U finite-difference Γ-point phonons with their ground state (52 atoms, 12 k-points, spin-polarised): 46 min on 16 vCPUs (AMD EPYC).", "r²SCAN+U single point with Berry-phase polarisation, 79 runs (52 atoms, 18 k-points, spin-polarised): 28 to 68 s each on 16 vCPUs (AMD EPYC), summing to 51 min.", "HSE06 single point (52 atoms, 4 k-points, spin-polarised): 84 s on 16 vCPUs (AMD EPYC).", "HSE06 DFPT permittivity and Born charges with their ground state (52 atoms, 4 k-points, further k-points of its own for the field's response, spin-polarised): 9.8 min on 32 vCPUs (AMD EPYC).", "PBEsol+U single point (52 atoms, 12 k-points, spin-polarised): 57 s on 4 vCPUs (AMD EPYC 9R45).", "PBEsol+U single point (52 atoms, 54 k-points, spin-polarised): 3.1 min on 16 vCPUs (Intel Xeon).", "PBEsol+U relaxation (52 atoms, 12 k-points, spin-polarised, 5 steps): 5 s on one H100 GPU.", "PBEsol+U single point with band energies (52 atoms, 54 k-points, bands at 57 k-points, spin-polarised): 9 s on one H100 GPU.", "PBEsol+U single point with band energies (52 atoms, 54 k-points, bands at 25 k-points, spin-polarised): 2.2 min on 16 vCPUs (Intel Xeon).", "PBEsol+U DFPT Γ-point phonons, permittivity and Born charges with their ground state (52 atoms, 12 k-points, further k-points of its own for the field's response, spin-polarised): 12 min on 16 vCPUs (AMD EPYC).", "Together these used 36 vCPU-hours and 14 s of an H100."]}}